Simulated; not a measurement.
{"formula": "MgSO4", "space_group": "Cmcm", "property": "surface energy and band edges", "of": {"face": "(1 1 0)", "termination": "O, with S at 1.50 Å and 2 O at 1.94 Å beneath it as cut"}, "method": {"name": "r²SCAN on a slab, with HSE06 for the band edges that are marked so", "program": "dft", "known_error": "In our tests on ten faces, ionisation energies were on average 0.4 eV off in HSE06 and 0.8 in r²SCAN, and up to 1.1 and 1.7 too low (MgO), and seven faces' affinities 0.3 and 0.4 eV off on average, and up to 0.9 and 1.2; the surface energy is untested."}, "notes": ["The band edges are the crystal's own, and leave out the face's states in the gap.", "The cut isn't flat, but goes round some atoms.", "The cut breaks 13.1 Mg–O (2.14 Å) bonds per nm², for the two new faces together.", "The slab is bare and stoichiometric. A learned potential (PET-OMat) chose its cut and starting positions, from which r²SCAN relaxed it, with its middle held. A reconstruction may have been missed.", "The remaining notes are on the crystal's structure and ground state.", "The gap in r²SCAN is typically 20 to 30% too narrow, by our tests."], "caution": "Some of these results are doubtful; see the notes after them.", "structure": {"cell": {"a": 5.184, "b": 7.899, "c": 6.464}, "sites": [["Mg", "4a", 0, 0, 0], ["S", "4c", 0, 0.351, 0.25], ["O", "8f", 0, 0.2493, 0.0621], ["O", "8g", 0.2346, 0.4622, 0.25]], "relaxed_in": "r²SCAN", "starting_structure": "a measured one from the Crystallography Open Database", "slab": {"atoms": 60, "thickness_A": 21.7, "surface_cell": {"a": 4.72, "b": 6.46, "gamma": 90.0}}}, "values": {"surface_energy_J_per_m2": 0.95, "ionisation_energy_eV": 10.74, "electron_affinity_eV": 4.15, "ionisation_energy_hse06_eV": 11.66, "electron_affinity_hse06_eV": 3.87, "gap_at_face_eV": 4.73, "filled_surface_states_above_valence_top_eV": 1.66, "empty_surface_states_below_conduction_bottom_eV": 0.2, "tensile_surface_stress_averaged_over_directions_N_per_m": 0.2, "outer_atoms_move_out_from_slab_middle_A": {"O": -0.02}}, "ground_state": {"method": "r²SCAN", "program": "dft", "energy_above_hull_meV_per_atom": 0, "magnetic_order": "none"}, "notes_on_the_results": {"notes": ["The gap is wider than any in our tests, so the band edges may be off by more than in those.", "Another cut of this face gives 0.95 J/m²."]}, "run_times": {"this_property": ["The learned potential PET-OMat, first guess at the structure, which DFT may not use (12 atoms): 14 s on 4 vCPUs (AMD EPYC).", "The learned potential PET-OMat, screening and relaxations of candidate slabs, 3 runs (at most 128 atoms): from 82 s (1 face) to 9.8 min (13 faces) on 16 vCPUs (AMD EPYC), summing to 14 min.", "r²SCAN relaxation in a fixed cell, 8 runs (cell with vacuum): from 14 s (36 atoms, 12 k-points, 6 steps) to 55 s (120 atoms, 4 k-points, 7 steps) on 16 vCPUs (AMD EPYC), summing to 4.2 min.", "r²SCAN single point, 10 runs (cell with vacuum): from 10 s (48 atoms, 6 k-points) to 49 s (120 atoms, 9 k-points) on 16 vCPUs (AMD EPYC), summing to 3.6 min.", "r²SCAN single point, 5 runs: from 10 s (12 atoms, 100 k-points) to 23 s (36 atoms, 6 k-points, cell with vacuum) on 4 vCPUs (AMD EPYC), summing to 78 s.", "r²SCAN single point with band energies, 4 runs (cell with vacuum): from 46 s (72 atoms, 10 k-points, bands at 22 k-points) to 89 s (120 atoms, 9 k-points, bands at 17 k-points) on 16 vCPUs (AMD EPYC), summing to 4.2 min.", "r²SCAN single point with band energies, 2 runs (12 atoms, bands at 1 k-point): 6 s (48 k-points) and 7 s (64 k-points) on 4 vCPUs (AMD EPYC).", "HSE06 single point with band energies (12 atoms, 48 k-points, bands at 1 k-point): 9 s on 16 vCPUs (AMD EPYC).", "HSE06 single point, 4 runs (cell with vacuum): from 3.2 min (36 atoms, 6 k-points) to 64 min (72 atoms, 4 k-points) on 16 vCPUs (AMD EPYC), summing to 82 min.", "Together these used 29 vCPU-hours.", "These runs were for 4 cuts of its faces together."]}}